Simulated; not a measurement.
{"material": "amorphous In₇₀Sn₃₀ oxide", "family": "amorphous oxide semiconductors", "design": {"base": "In", "second": "Sn", "second_percent": 30, "third": null, "third_percent": 0, "fourth": null, "fourth_percent": 0}, "nominal_atomic_percent": {"In": 26.42, "O": 62.26, "Sn": 11.32}, "method": "One cell of this glass, which learned potentials quenched from the melt and DFT then relaxed. One cell's values scatter about the glass's. Springs kept the hot anions from pairing. So fast a quench leaves more disorder than a real glass has, and the composition may really crystallise or unmix. VASP then calculated the cells in r²SCAN+rVV10 at one k-point, without spin. A cell counts as relaxed if no force is over 0.15 eV/Å. A learned potential proposes how the ions follow a strain or a field, and directions in which it slides are pinned. That can leave one cell's modulus a fifth too high. The moduli are Voigt's averages, an upper bound. Neighbours are counted within 1.32 times the cation's usual distance to its three nearest anions, and their means are over the cations. The mean bond length averages each kind of bond's median. The formation energy is from the elements' crystals and molecules, whose runs had their own cutoff and k-meshes, with no correction. The electrons' responses are plain r²SCAN's. The spectrum is of independent electrons on a finer mesh, with the empty bands raised by HSE06's shift. Tauc's line is fitted where α is 30,000 to 200,000 per cm, and no gap is given where it ends well below the cells' lowest transitions. The index is at 633 nm, from ε∞ in a finite field, with that spectrum's dispersion.", "check_against_measurements": {"summary": "Against measurements on dense films and bulk glasses of oxides and oxynitrides, this method's mean error, and its root-mean-square error in a change, were: density 1% low and 5% (45 cases); Young's modulus 18% low and 21% (29 cases); index 1% high and 3% (34 cases); dielectric constant κ 3% low and 37% (76 cases); Tauc gap 13% low and 23% (31 cases, and 1 with no value). Over amorphous materials of all sorts, they were 1% high and 2% for 50 bond lengths, and 1% high and 13% for 53 coordination numbers. No formation energy or thermal conductivity was compared.", "properties": {"density": {"bar": "met", "least_change_taken_as_resolved": "12%"}, "Young's modulus": {"bar": "missed, with an error in a change of 21% (23% among films), against a bar of 11% and 64% for predicting no change", "least_change_taken_as_resolved": "26%"}, "refractive index": {"bar": "missed, with an error in a change of 4.1% among films, against a bar of 3.5% and 19% for predicting no change", "least_change_taken_as_resolved": "7%"}, "dielectric constant κ": {"bar": "missed, with an error in a change of 37% (45% among films), against a bar of 15% and 90% for predicting no change", "least_change_taken_as_resolved": "57%"}, "mean bond length": {"bar": "missed, with an error in a change of 2.7% among films, against a bar of 2% and 22% for predicting no change", "least_change_taken_as_resolved": "4%"}, "mean coordination number": {"bar": "missed, with an error in a change of 13% (15% among films), against a bar of 10% and 69% for predicting no change", "least_change_taken_as_resolved": "17%"}}}, "atoms_in_the_cell": {"In": 26, "O": 63, "Sn": 12}, "density_g_per_cm3": 6.838, "youngs_modulus_gpa": 111.103, "mean_coordination": 5.711, "mean_bond_length_angstrom": 2.13, "formation_energy_ev_per_atom": -1.783, "bulk_modulus_gpa": 110.949, "shear_modulus_gpa": 41.671, "failures": [], "structure_from_the_learned_potential": {"cubic_cell_side_angstrom": 10.978, "positions_angstrom": {"In": [[4.305, 3.77, 4.936], [1.734, 0.662, 8.055], [1.161, 1.395, 0.479], [6.894, 4.305, 9.43], [2.711, 6.965, 6.019], [4.681, 4.139, 1.18], [7.093, 7.456, 6.76], [7.064, 1.811, 3.817], [9.394, 6.368, 9.179], [1.084, 4.225, 7.039], [7.154, 7.028, 0.865], [8.361, 8.591, 3.61], [4.757, 7.31, 3.62], [1.516, 7.476, 9.209], [10.912, 6.709, 1.964], [8.161, 10.965, 6.182], [9.555, 9.451, 0.531], [6.956, 1.248, 0.657], [4.365, 10.133, 5.954], [7.167, 5.271, 3.75], [8.823, 4.051, 1.188], [3.906, 10.789, 10.356], [1.284, 3.945, 2.593], [9.328, 1.581, 9.235], [2.043, 9.704, 2.672], [4.858, 7.721, 9.151]], "O": [[8.433, 10.426, 8.182], [3.526, 0.139, 4.064], [8.491, 4.684, 8.162], [1.112, 2.124, 6.669], [0.104, 10.73, 1.294], [9.202, 5.235, 3.122], [10.13, 10.182, 6.309], [2.433, 2.974, 4.016], [6.731, 4.765, 1.713], [8.488, 0.159, 10.674], [5.896, 6.157, 8.072], [9.163, 7.698, 1.679], [8.243, 5.906, 5.595], [7.435, 9.039, 5.403], [8.771, 10.22, 2.455], [10.86, 4.871, 0.895], [0.959, 8.585, 7.458], [5.195, 7.169, 0.123], [4.53, 8.1, 5.631], [8.204, 5.617, 10.676], [10.919, 0.064, 8.971], [2.478, 1.133, 9.881], [10.298, 4.04, 5.723], [5.625, 3.501, 7.703], [1.414, 8.074, 1.486], [8.889, 1.109, 4.564], [3.197, 4.877, 6.343], [10.249, 7.922, 4.389], [3.971, 0.01, 7.974], [6.219, 0.355, 2.624], [0.307, 5.505, 8.895], [5.297, 5.585, 4.65], [3.921, 8.681, 2.328], [0.788, 6.159, 6.222], [2.118, 10.594, 6.207], [8.391, 2.145, 2.118], [10.591, 8.23, 9.9], [0.189, 2.238, 2.248], [2.228, 6.128, 10.68], [0.874, 5.696, 3.531], [3.862, 2.058, 6.116], [6.02, 8.989, 8.055], [9.0, 7.696, 7.677], [7.995, 2.855, 10.497], [6.774, 7.356, 2.957], [0.044, 2.662, 10.103], [2.886, 0.25, 1.414], [7.08, 3.473, 5.034], [3.777, 5.809, 2.186], [2.053, 8.353, 4.496], [6.09, 0.531, 5.953], [6.316, 1.012, 9.116], [5.724, 10.268, 0.065], [3.143, 8.719, 10.165], [2.36, 3.444, 0.852], [4.984, 2.044, 0.731], [8.519, 1.968, 7.309], [7.868, 8.469, 10.415], [0.703, 10.929, 3.987], [4.937, 4.572, 10.089], [5.075, 2.832, 3.24], [2.417, 3.884, 8.71], [3.239, 6.788, 8.119]], "Sn": [[10.268, 5.903, 4.861], [4.389, 1.076, 2.454], [0.605, 9.27, 5.437], [10.132, 9.329, 8.175], [1.227, 4.345, 10.337], [3.3, 7.356, 0.91], [8.461, 3.76, 6.438], [2.114, 1.331, 5.086], [7.005, 10.06, 9.502], [9.974, 0.771, 2.868], [4.144, 4.854, 8.215], [5.27, 1.544, 7.53]]}}, "structure_relaxed_by_dft": {"cubic_cell_side_angstrom": 10.958, "positions_angstrom": {"In": [[4.302, 3.766, 4.927], [1.712, 0.666, 8.041], [1.153, 1.391, 0.476], [6.881, 4.297, 9.421], [2.705, 6.951, 6.013], [4.66, 4.128, 1.177], [7.077, 7.445, 6.743], [7.043, 1.789, 3.825], [9.382, 6.355, 9.169], [1.08, 4.219, 7.024], [7.134, 7.007, 0.865], [8.338, 8.581, 3.605], [4.742, 7.305, 3.62], [1.518, 7.463, 9.199], [10.888, 6.699, 1.941], [8.162, 10.952, 6.17], [9.534, 9.436, 0.528], [6.941, 1.242, 0.661], [4.374, 10.104, 5.953], [7.15, 5.261, 3.737], [8.815, 4.033, 1.188], [3.886, 10.767, 10.332], [1.288, 3.947, 2.587], [9.299, 1.577, 9.224], [2.044, 9.685, 2.668], [4.854, 7.71, 9.134]], "O": [[8.414, 10.39, 8.161], [3.528, 0.133, 4.06], [8.479, 4.674, 8.15], [1.096, 2.121, 6.649], [0.099, 10.71, 1.294], [9.191, 5.218, 3.108], [10.126, 10.175, 6.307], [2.428, 2.967, 4.008], [6.711, 4.757, 1.704], [8.47, 0.152, 10.655], [5.894, 6.144, 8.059], [9.136, 7.69, 1.678], [8.23, 5.907, 5.573], [7.415, 9.033, 5.397], [8.747, 10.209, 2.451], [10.84, 4.864, 0.879], [0.969, 8.567, 7.446], [5.18, 7.133, 0.122], [4.528, 8.075, 5.634], [8.193, 5.598, 10.663], [10.893, 0.054, 8.974], [2.466, 1.142, 9.857], [10.278, 4.032, 5.706], [5.622, 3.5, 7.671], [1.411, 8.062, 1.482], [8.888, 1.119, 4.56], [3.184, 4.866, 6.326], [10.229, 7.923, 4.391], [3.983, 0.008, 7.973], [6.196, 0.342, 2.619], [0.315, 5.494, 8.869], [5.285, 5.58, 4.65], [3.924, 8.673, 2.317], [0.779, 6.158, 6.214], [2.125, 10.568, 6.207], [8.369, 2.138, 2.121], [10.571, 8.204, 9.893], [0.177, 2.251, 2.237], [2.225, 6.109, 10.666], [0.877, 5.701, 3.522], [3.848, 2.058, 6.11], [6.0, 8.98, 8.02], [8.99, 7.673, 7.654], [7.979, 2.844, 10.484], [6.751, 7.344, 2.956], [0.035, 2.658, 10.076], [2.866, 0.249, 1.408], [7.061, 3.468, 5.023], [3.754, 5.793, 2.198], [2.068, 8.339, 4.481], [6.09, 0.549, 5.929], [6.338, 1.025, 9.087], [5.708, 10.252, 0.062], [3.135, 8.702, 10.15], [2.361, 3.427, 0.85], [4.966, 2.034, 0.717], [8.522, 1.964, 7.289], [7.843, 8.437, 10.378], [0.702, 10.916, 3.985], [4.917, 4.54, 10.067], [5.066, 2.826, 3.23], [2.419, 3.865, 8.692], [3.234, 6.771, 8.107]], "Sn": [[10.25, 5.898, 4.847], [4.373, 1.074, 2.445], [0.614, 9.253, 5.428], [10.115, 9.303, 8.162], [1.228, 4.331, 10.312], [3.293, 7.339, 0.914], [8.443, 3.757, 6.424], [2.114, 1.324, 5.076], [6.986, 10.04, 9.48], [9.955, 0.777, 2.86], [4.137, 4.845, 8.197], [5.265, 1.544, 7.517]]}}, "run_times": ["melt and quench on the learned potential PET-MAD-S 1.6 (with VASP's single points, to correct its pressure), 6 runs (98 to 101 atoms): 3,003 to 6,239 s each on 16 vCPUs (AMD EPYC, Intel Xeon).", "r²SCAN+rVV10 relaxation in VASP, 6 runs (98 to 101 atoms): 438 to 2,861 s each on 16 vCPUs (AMD EPYC, Intel Xeon).", "r²SCAN response to a field in VASP, 4 runs (98 atoms): 1,988 to 2,812 s each on 16 vCPUs (AMD EPYC, Intel Xeon).", "r²SCAN+rVV10 force constants in VASP, 4 runs (98 atoms): 889 to 1,416 s each on 16 vCPUs (AMD EPYC).", "r²SCAN+rVV10 elastic constants in VASP, 6 runs (98 to 101 atoms): 1,268 to 2,465 s each on 16 vCPUs (AMD EPYC, Intel Xeon).", "HSE06 levels in VASP, 4 runs (98 atoms): 190 to 382 s each on 16 vCPUs (AMD EPYC, Intel Xeon).", "r²SCAN optical spectrum in VASP, 4 runs (98 atoms): 1,071 to 2,319 s each on 16 vCPUs (AMD EPYC, Intel Xeon)."]}